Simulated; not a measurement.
{"formula": "BaScSb", "space_group": "P4/nmm", "property": "Mössbauer parameters", "of": {"nucleus": "121Sb"}, "method": {"name": "r²SCAN+rVV10", "program": "dft", "known_error": "In our tests its isomer shifts missed 16 measured ones by 0.5 mm/s on average, and its quadrupole couplings missed 83 measured ones of various elements, three of them Sb's, by 10% in the median."}, "notes": ["The parameters are for atoms at rest. Velocities are for the γ ray of 37.13 keV. The coupling is eQVzz, for the ground level's tabulated quadrupole moment Q of −543 mb (Stone, IAEA, INDC(NDS)-0833, 2021).", "The hyperfine field rests on the calculated magnetic order, leaves out its orbital and dipolar parts, and isn't given as a value. At Sb in Pd₂MnSb it was 15% too large (Phys. Rev. C 13, OSTI 7362589).", "The isomer shift is against InSb, from the density at the nucleus by a straight line that is fitted to the measured shifts of 16 sites. In our tests that line put InSb itself at +0.47 mm/s, and not at zero. How well it ranks similar crystals hasn't been tested.", "Spin–orbit coupling is left out, which can move the gradients at and beside Sb. In our tests it moved some heavy elements' by next to nothing, and Bi's in Bi₂Se₃ by over half.", "The gradients are those of the magnetic state, whose order, uneven filling of the orbitals or slight distortion can give a site a gradient or an asymmetry that the structure's symmetry forbids.", "The remaining notes are on the crystal's structure and ground state.", "r²SCAN+rVV10 can give a metal moments that are too large, or that the real one lacks, and can choose the wrong order."], "values": {"sites": {"Sb": {"isomer_shift_mm_per_s": 1.51, "quadrupole_coupling_mm_per_s": -1.68, "Vzz_1e21_V_per_m2": 3.84, "asymmetry": 0, "Vzz_axis": "along c", "contact_hyperfine_field_T": null}}}, "structure": {"origin_choice": 2, "cell": {"a": 4.707, "c": 8.842}, "sites": [["Ba", "2c", 0.25, 0.25, 0.3537], ["Sc", "2a", 0.75, 0.25, 0], ["Sb", "2c", 0.25, 0.25, 0.782]], "relaxed_in": "r²SCAN+rVV10", "starting_structure": "a calculated one from the Alexandria database"}, "ground_state": {"method": "r²SCAN+rVV10", "program": "dft", "energy_above_hull_meV_per_atom": 62, "magnetic_order": "ferromagnetic"}, "notes_on_the_results": {"notes": ["At Sb the calculation gives a contact hyperfine field of −1.8 T, counted as positive along the crystal's net spin moment.", "By Löwdin's projections, Sb's valence shell holds 1.52 s and 4.00 p electrons, of which the p orbital along the axis of Vzz holds 1.33 electrons, and the two across it 1.34 each on average. These counts move charge from anions to cations, so they compare only between sites with like neighbours, and to about 0.03 electron. In our tests an imbalance of under 0.2 electron followed the gradient poorly. In a few test crystals an s electron was worth about −19 mm/s of shift, and a p electron +1."]}, "run_times": {"this_property": ["r²SCAN+rVV10 single point with electric field gradients, 2 runs (6 atoms, spin-polarised): 31 s (968 k-points) and 59 s (1,944 k-points) on 16 vCPUs.", "r²SCAN+rVV10 single point (6 atoms, 512 k-points, spin-polarised): 25 s on 16 vCPUs (AMD EPYC).", "Together these used 31 vCPU-minutes."]}}